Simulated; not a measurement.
{"formula": "ZnO", "space_group": "P6_3mc", "property": "Seebeck coefficient against doping and temperature", "of": {"carriers": "holes"}, "method": {"name": "Boltzmann equation at a constant relaxation time, on r²SCAN's bands with spin–orbit coupling", "program": "The DFT code and BoltzTraP2 26.3.1", "known_error": "In our only tests with gaps over 1 eV in r²SCAN, on three oxides and TiCoSb, whose gaps reach 2.2 eV, it fell short of all 14 measured coefficients, typically by a third. Our checks add no k-points between the lines that a note describes, so a value can occasionally be off by several times what they show, above all where many bands cross near an edge, as in a supercell."}, "notes": ["Each mass is that of one parabolic band with as many holes and the same conductivity or Seebeck coefficient.", "The values without an axis are for grains of all orientations side by side.", "While one sign of carrier conducts, the coefficient depends on how the relaxation time changes with energy, and not on its length. The second set of values has scattering in proportion to the density of states, which in doped crystals missed measurements by more, nearly always falling short, and sometimes had the wrong sign.", "Doping only moves the Fermi level in the static crystal's bands, which is crude at 10²¹ per cm³. Phonon drag and polarons are left out, and whether the crystal can be so doped or so heated isn't calculated.", "The remaining notes are on the crystal's structure and ground state.", "A crystal with this formula and space group has been made, but this one began from another, predicted structure, and needn't have the same arrangement of atoms.", "The gap of an oxide of Zn, Cd, In or tetravalent Sn in r²SCAN is often half the real one."], "caution": "Some of these results are doubtful; see the notes after them.", "structure": {"cell": {"a": 3.224, "c": 15.732}, "sites": [["Zn", "2a", 0, 0, 0], ["Zn", "2b", "1/3", "2/3", 0.1665], ["Zn", "2b", "1/3", "2/3", 0.8333], ["O", "2a", 0, 0, 0.1252], ["O", "2b", "1/3", "2/3", 0.292], ["O", "2b", "1/3", "2/3", 0.9588]], "relaxed_in": "r²SCAN", "starting_structure": "a calculated one from the Open Quantum Materials Database"}, "values": {"net_doping_per_cm3": [1e+18, 1e+19, 1e+20, 1e+21], "seebeck_coefficient_microvolt_per_K": {"300 K": [639, 442, 254, 96], "600 K": [743, 545, 349, 168], "900 K": [733, 603, 406, 218]}, "seebeck_coefficient_with_scattering_by_density_of_states_microvolt_per_K": {"300 K": [528, 334, 168, 60], "600 K": [665, 468, 277, 118], "900 K": [-444, 492, 340, 163]}, "seebeck_coefficient_by_axis_microvolt_per_K": {"a": {"300 K": [640, 443, 257, 101], "600 K": [748, 550, 354, 172], "900 K": [746, 608, 411, 222]}, "c": {"300 K": [null, null, null, null], "600 K": [null, null, null, null], "900 K": [null, null, null, null]}}, "conductivity_over_relaxation_time_1e18_per_ohm_m_s": {"300 K": [0.012, 0.12, 1.2, 11], "600 K": [0.011, 0.11, 1.1, 11], "900 K": [0.011, 0.11, 1.1, 10]}, "conductivity_over_relaxation_time_by_axis_1e18_per_ohm_m_s": {"a": {"300 K": [0.014, 0.13, 1.3, 13], "600 K": [0.013, 0.13, 1.3, 12], "900 K": [0.013, 0.12, 1.2, 12]}, "c": {"300 K": [null, null, null, null], "600 K": [null, null, null, null], "900 K": [null, null, null, null]}}, "undoped_seebeck_coefficient_microvolt_per_K": {"600 K": -802, "900 K": -531}, "undoped_seebeck_coefficient_with_scattering_by_density_of_states_microvolt_per_K": {"600 K": -932, "900 K": -608}, "undoped_seebeck_coefficient_by_axis_microvolt_per_K": {"a": {"600 K": -781, "900 K": -512}, "c": {"600 K": -845, "900 K": -570}}, "undoped_conductivity_over_relaxation_time_1e18_per_ohm_m_s": {"600 K": 0.00011, "900 K": 0.0081}, "undoped_conductivity_over_relaxation_time_by_axis_1e18_per_ohm_m_s": {"a": {"600 K": 0.00011, "900 K": 0.0082}, "c": {"600 K": 0.00011, "900 K": 0.008}}, "undoped_carriers_of_each_sign_per_cm3": {"600 K": 760000000000000.0, "900 K": 6.1e+16}, "fermi_level_below_the_valence_band_top_eV": {"300 K": [-0.11, -0.05, 0.01, 0.12], "600 K": [-0.3, -0.18, -0.06, 0.09], "900 K": [-0.51, -0.33, -0.15, 0.05]}, "conductivity_mass_in_electron_masses": {"300 K": [2.3, 2.3, 2.3, 2.5], "600 K": [2.5, 2.5, 2.5, 2.6], "900 K": [2.6, 2.6, 2.6, 2.7]}, "seebeck_mass_in_electron_masses": {"300 K": [3.1, 3.1, 3.3, 3.4], "600 K": [3.5, 3.5, 3.5, 3.6], "900 K": [3.6, 3.6, 3.6, 3.7]}, "highest_power_factor_over_relaxation_time_1e10_W_per_m_K2_s": {"300 K": 11, "600 K": 31, "900 K": 50}, "doping_at_that_power_factor_per_cm3": {"300 K": 5e+20, "600 K": 1e+21, "900 K": 1e+21}, "seebeck_coefficient_at_that_power_factor_microvolt_per_K": {"300 K": 136, "600 K": 168, "900 K": 218}, "gap_of_these_bands_eV": 1.14}, "ground_state": {"method": "r²SCAN", "program": "dft", "energy_above_hull_meV_per_atom": 6, "magnetic_order": "none"}, "notes_on_the_results": {"notes": ["The undoped crystal's own electrons and holes change the coefficient by 10 μV/K or more up to 10¹⁸ per cm³ at 900 K, and the second set's often at heavier doping and lower temperature too. Those values hang on the gap, and on giving electrons and holes the same relaxation time. r²SCAN usually makes a gap too narrow. HSE06 gives these bands a gap of 2.43 eV.", "The bands have a gap of 1.14 eV, against a gap of 1.16 eV without spin–orbit coupling.", "The sums count the calculated bands' states within 1.2 eV of the band edges, with BoltzTraP2's limit on the Fermi function's argument (fd._FD_XMAX) set to 60. For the second set, our script finds the mean squared velocity at each energy in bins of 0.005 meV, on up to eight randomly shifted k-meshes.", "BoltzTraP2 interpolated the bands from 112 k-points that symmetry leaves distinct, and misses further points near the edges by about 2 meV. The crystal's lattice planes lie up to 15.7 Å apart, so each k-point near a band edge was put on a line of 12 across the zone, at right angles to those planes. As a check, the sums were repeated with lines of half as many, and with a Fourier series that is smoother from one line to the next, each time with other random shifts. That changes the given tables of Seebeck coefficients and conductivities by 5% or less, with a coefficient's size taken as at least 86 μV/K and at most 500. Any that it changes by over 5%, or doesn't give, is null, as is an axis's coefficient wherever its conductivity is. So is any mass or power factor that rests on one, or itself changes by over 10%, or whose best doping isn't settled.", "The undoped values hang on the gap, and the coefficient above all on the assumption that electrons and holes have the same relaxation time. At 600 and 900 K they hold only for a perfect crystal, since a real one's defects can outnumber so few carriers. At 300 K so few carriers cross the gap that they aren't given.", "The highest power factor is sought among the dopings of 10¹⁷ to 10²¹ per cm³ that give the coefficient the carriers' own sign, and leave the Fermi level within 0.5 eV of the gap. At 600 and 900 K it is still rising at one of those limits.", "The remaining notes are on the crystal's structure and ground state.", "The crystal lies 6 meV per atom above another structure of this formula, a measured one (COD 2300450) in space group P6_3mc too but with its atoms arranged differently."]}, "run_times": {"this_property": ["r²SCAN+SOC single point with band energies, 2 runs (12 atoms, 98 k-points): 10 s (bands at 26 k-points) and 12 s (bands at 38 k-points) on 16 vCPUs (AMD EPYC).", "r²SCAN+SOC single point with band energies (12 atoms, 98 k-points, bands at 6 k-points): 18 s on 4 vCPUs (AMD EPYC).", "r²SCAN+SOC single point with band energies (12 atoms, 98 k-points, bands at 68 k-points): 2.5 min on 4 vCPUs (Intel Xeon).", "BoltzTraP2, band interpolation and Boltzmann transport, 3 runs (12 atoms, 32 bands): from 46 s (112 irreducible k-points) to 58 s (76 irreducible k-points) on 4 vCPUs (AMD EPYC), summing to 2.5 min.", "Together these used 27 vCPU-minutes."]}}